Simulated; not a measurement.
{"formula": "RuV3S6", "space_group": "P-1", "property": "relaxed structure and formation energy", "method": {"name": "r²SCAN", "program": "dft", "known_error": "On magnetic metals in our tests, it missed measured formation enthalpies by 0.08 eV per atom and volumes by 2% on average. Its competing phases and elements may have used any of our builds. Put on one zero, their energies agreed within 0.13 meV per atom in nine of ten, but about one magnetic run in fifty ended in another state."}, "notes": ["A learned potential took the relaxation's first steps, and DFT finished it. No distortion of lower symmetry was looked for, except any that an order of spins or orbitals brings, so the crystal may be unstable against one.", "The hull is built from a list of measured and predicted phases of these elements, in the same method. Most of those were relaxed by a learned potential and then loosely by DFT, which in a few left the potential's cell as it was.", "In our tests the cohesive energies of 22 transition metals missed by 0.4 eV per atom on average, and a compound carries its elements' errors in proportion.", "The states at the Fermi level are averaged over about 0.1 eV.", "A label such as V1 counts that element's sites, in the structure's order.", "Through its 6 S, Ru shares faces with 2 V, and corners with 12 V. Through its 6 S, V1 shares edges with 6 V, and corners with 6 Ru. Through its 6 S, V2 shares a face with 1 Ru, edges with 6 V, and corners with 3 Ru.", "The formation energy is relative to hcp Ru, bcc V and orthorhombic S₈.", "Our list of phases has no other structure of this formula, so none was compared.", "Without a U, r²SCAN can turn an insulating sulfide or selenide with moments into a metal, as r²SCAN did GaV₄S₈ in our tests, though most such metals had no gap in HSE06 either.", "r²SCAN can give a metal moments that are too large, or that the real one lacks, and can choose the wrong order."], "caution": "Some of these results are doubtful; see the notes after them.", "structure": {"cell": {"a": 5.803, "b": 5.879, "c": 6.467, "alpha": 90.56, "beta": 116.33, "gamma": 119.56}, "sites": [["Ru", "1a", 0, 0, 0], ["V", "1g", 0, 0.5, 0.5], ["V", "2i", 0.3536, 0.1795, 0.5125], ["S", "2i", 0.16, 0.9113, 0.7461], ["S", "2i", 0.1596, 0.7493, 0.2458], ["S", "2i", 0.5009, 0.5884, 0.7566]], "relaxed_in": "r²SCAN", "before_relaxation": {"source": "a calculated one from the Alexandria database", "space_group": "P-1", "cell": {"a": 5.634, "b": 5.698, "c": 6.519, "alpha": 90.28, "beta": 114.89, "gamma": 119.52}, "sites": [["Ru", "1a", 0, 0, 0], ["V", "1g", 0, 0.5, 0.5], ["V", "2i", 0.3709, 0.2073, 0.5078], ["S", "2i", 0.155, 0.916, 0.7355], ["S", "2i", 0.1653, 0.7508, 0.2486], ["S", "2i", 0.4967, 0.5811, 0.7645]]}}, "values": {"formation_energy_eV_per_atom": -1.036, "energy_above_hull_meV_per_atom": 87, "cohesive_energy_eV_per_atom": 4.84, "band_gap_eV": 0.0, "states_at_fermi_level_per_eV_per_atom": 0.3, "unenhanced_sommerfeld_coefficient_mJ_per_K2_per_mol_of_atoms": 0.71, "density_g_per_cm3": 4.51, "volume_Å3_per_atom": 16.44, "magnetic_order": "ferrimagnetic", "kind_of_order_is_decided_in_this_method": false, "net_moment_μB_per_formula_unit": 1.0, "dimensions_of_bonding": 3, "is_polar": false, "nearest_neighbours_Å": {"V–S": 2.35, "Ru–S": 2.38}, "neighbours": {"Ru": "6 S at 2.38 Å and 2 V at 2.84 Å [RuS₆ octahedron]", "V1": "6 S (2 at 2.37, 2 at 2.38 and 2 at 2.40 Å) [VS₆ octahedron]", "V2": "6 S at 2.35 to 2.45 Å and 1 Ru at 2.84 Å [VS₆ octahedron, angles 86 to 93°]", "S1": "3 V (1 at 2.37, 1 at 2.42 and 1 at 2.44 Å) and 1 Ru at 2.38 Å", "S2": "3 V (1 at 2.35, 1 at 2.40 and 1 at 2.45 Å) and 1 Ru at 2.38 Å", "S3": "1 Ru at 2.38 Å and 3 V (1 at 2.38, 1 at 2.39 and 1 at 2.41 Å)"}, "shortest_distances_of_other_pairs_Å": {"V–V": 3.31}, "lowest_mixture_of_other_formulas": [{"formula": "V3S4", "space_group": "C2/m", "share_of_atoms": 0.7, "formation_energy_eV_per_atom": -1.304, "structure_is_from": "the Materials Project"}, {"formula": "RuS2", "space_group": "Pa-3", "share_of_atoms": 0.3, "formation_energy_eV_per_atom": -0.703, "structure_is_from": "the Materials Project"}], "energy_above_that_mixture_meV_per_atom": 87}, "notes_on_the_results": {"notes": ["The magnetic order is undecided, since most of the net moment is that of V spins, alone or in chains or layers, on which the other spins' couplings largely cancel, and no order was obtained that differs only in that these alternate.", "In its magnetic order, a distortion shifts atoms by up to 0.08 Å, which is averaged out in the structure that is given. Before that averaging, V1 has 6 S at 2.35 to 2.45 Å; half of V2 has 6 S at 2.33 to 2.46 Å and half has 6 S at 2.36 to 2.46 Å."]}, "run_times": {"relaxation_and_ground_state": ["The learned potential PET-OMat, first guess at the structure, which DFT may not use (10 atoms): 12 s on 4 vCPUs (AMD EPYC).", "r²SCAN single point (10 atoms, 60 k-points, spin-polarised): 42 s on 4 vCPUs (Intel Xeon).", "r²SCAN single point, 32 runs: from 8 s (10 atoms, 294 k-points, light settings) to 2.4 min (20 atoms, 320 k-points, spin-polarised) on 16 vCPUs, summing to 21 min.", "r²SCAN relaxation, 11 runs (spin-polarised): from 65 s (20 atoms, 120 k-points, 8 steps) to 2.2 min (20 atoms, 126 k-points, 7 steps) on 16 vCPUs (Intel Xeon), summing to 16 min.", "r²SCAN single point with band energies, 3 runs (10 atoms, 640 k-points, spin-polarised): from 75 s (bands at 45 k-points) to 3.3 min (bands at 694 k-points) on 16 vCPUs (Intel Xeon), summing to 6.4 min.", "Together these used 12 vCPU-hours."]}}